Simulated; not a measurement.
{"formula": "AgInTeSe", "space_group": "I2_12_12_1", "property": "Raman spectrum", "method": {"name": "harmonic modes at Γ, from force constants by displacements in r²SCAN+rVV10, and Born charges and Raman tensors by perturbation theory in r²SCAN, with Placzek's formula for a powder's areas at 532 nm and 300 K, off resonance", "program": "The DFT code, with our own scripts for the modes, their symmetries and their areas", "known_error": "In our tests on 40 insulators, half of 110 measured Raman lines were met within 1.4%, and nine in ten within 7%."}, "notes": ["Strongest means of largest area. Widths aren't calculated, and a narrow line may stand taller.", "Only a few kinds of bond are examined in naming a mode's motion, so it may also stretch others.", "The values leave out spin–orbit coupling.", "The remaining notes are on the crystal's structure and ground state.", "r²SCAN+rVV10 puts Cu's and Ag's filled d levels too high, so such a compound's gap is typically 0.6 to 1.1 eV too narrow, and can close.", "With spin–orbit coupling a gap in r²SCAN+rVV10 is usually too narrow, so it needn't be nearer the real one than the gap without."], "caution": "Some of these results are doubtful; see the notes after them.", "structure": {"cell": {"a": 6.239, "b": 6.37, "c": 12.242}, "sites": [["Ag", "4c", 0, 0.25, 0.1101], ["In", "4c", 0, 0.25, 0.6203], ["Te", "4a", 0.7618, 0, 0.25], ["Se", "4b", 0.25, 0.9871, 0]], "relaxed_in": "r²SCAN+rVV10", "starting_structure": "a calculated one from the Materials Project"}, "values": {"lines_allowed_by_symmetry": 21, "strongest_line_cm-1": null, "strongest_line_percent_of_area": null, "strongest_line_efficiency_1e-9_per_cm_per_sr": null, "total_efficiency_1e-9_per_cm_per_sr": null, "lines": [{"frequency_cm-1": 19, "symmetry": "B2", "area_percent_of_strongest": null, "kinetic_energy_and_motion": "Ag 59%, Te 21%"}, {"frequency_cm-1": 23, "symmetry": "B3", "area_percent_of_strongest": null, "kinetic_energy_and_motion": "Ag 59%, Se 20%"}, {"frequency_cm-1": 42, "symmetry": "B1", "area_percent_of_strongest": null, "kinetic_energy_and_motion": "Ag 41%, In 31%, Te 21%"}, {"frequency_cm-1": 51, "symmetry": "A", "area_percent_of_strongest": null, "kinetic_energy_and_motion": "Ag 57%, Te 18%, In 18%"}, {"frequency_cm-1": 54, "symmetry": "B2", "area_percent_of_strongest": null, "kinetic_energy_and_motion": "In 41%, Te 37%, Ag 20%"}, {"frequency_cm-1": 56, "symmetry": "B3", "area_percent_of_strongest": null, "kinetic_energy_and_motion": "In 56%, Se 24%, Ag 16%"}, {"frequency_cm-1": 102, "symmetry": "B3", "area_percent_of_strongest": null, "kinetic_energy_and_motion": "Ag 68%, In 16%"}, {"frequency_cm-1": 113, "symmetry": "B2", "area_percent_of_strongest": null, "kinetic_energy_and_motion": "Ag 57%, In 30%; stretches Ag–Se"}, {"frequency_cm-1": 119, "symmetry": "A", "area_percent_of_strongest": null, "kinetic_energy_and_motion": "Ag 41%, In 30%, Te 27%"}, {"frequency_cm-1": 129, "symmetry": "B1", "area_percent_of_strongest": null, "kinetic_energy_and_motion": "Te 74%, Ag 21%"}, {"frequency_cm-1": 133, "symmetry": "B2", "area_percent_of_strongest": null, "kinetic_energy_and_motion": "Te 61%, Ag 38%"}, {"frequency_cm-1": 141, "symmetry": "B1", "area_percent_of_strongest": null, "kinetic_energy_and_motion": "Se 74%; stretches Ag–Se"}, {"frequency_cm-1": 144, "symmetry": "A", "area_percent_of_strongest": null, "kinetic_energy_and_motion": "Te 43%, Se 40%, In 16%"}, {"frequency_cm-1": 151, "symmetry": "B3", "area_percent_of_strongest": null, "kinetic_energy_and_motion": "Se 66%, Ag 29%; stretches Ag–Se"}, {"frequency_cm-1": 155, "symmetry": "B1", "area_percent_of_strongest": null, "kinetic_energy_and_motion": "Te 64%, Se 28%"}, {"frequency_cm-1": 175, "symmetry": "B2", "area_percent_of_strongest": null, "kinetic_energy_and_motion": "In 51%, Te 47%"}, {"frequency_cm-1": 175, "symmetry": "B3", "area_percent_of_strongest": null, "kinetic_energy_and_motion": "In 59%, Te 38%"}, {"frequency_cm-1": 188, "symmetry": "A", "area_percent_of_strongest": null, "kinetic_energy_and_motion": "Se 52%, In 36%; stretches In–Se"}, {"frequency_cm-1": 192, "symmetry": "B2", "area_percent_of_strongest": null, "kinetic_energy_and_motion": "Se 53%, In 42%; stretches In–Se"}, {"frequency_cm-1": 195, "symmetry": "B1", "area_percent_of_strongest": null, "kinetic_energy_and_motion": "Se 69%, In 26%; stretches In–Se"}, {"frequency_cm-1": 198, "symmetry": "B3", "area_percent_of_strongest": null, "kinetic_energy_and_motion": "Se 68%, In 32%; stretches In–Se"}], "optical_modes_by_where_symmetry_allows_them": {"Raman": "4A", "Raman and infrared": "5B1 + 6B2 + 6B3"}, "mean_electronic_permittivity": 9.12}, "ground_state": {"method": "r²SCAN+rVV10", "program": "dft", "energy_above_hull_meV_per_atom": 11, "magnetic_order": "none"}, "notes_on_the_results": {"notes": ["In r²SCAN+rVV10 the least direct gap is only 0.46 eV, under our limit of 0.7 eV, below which a response of third order depends strongly on the gap, and may not be converged. So the lines' areas are unsettled, and nothing that rests on them counts as a value.", "Its lines under 50 cm⁻¹ aren't counted among the strongest, in the shares or in the efficiencies. They lie close to the laser's own line, and their areas go nearly as the inverse square of an unsure frequency. As calculated, and in percent of the strongest line above 50 cm⁻¹, those areas are under 1 at 19, 7 at 23 and 2 at 42 cm⁻¹.", "By the unsettled areas, the line of largest area above 50 cm⁻¹, at 144 cm⁻¹ and of symmetry A, has an efficiency of 28333 × 10⁻⁹ per cm and steradian, and 73% of the area of all the transverse lines above 50 cm⁻¹. Together, they have 38961 × 10⁻⁹ per cm and steradian.", "In the vibration at 144 cm⁻¹, with the largest move of an atom taken as 0.1 Å, the first-order changes of length include +0.03 Å for In–Se (2.62 Å long), −0.07 Å for Ag–Se (2.66 Å long), −0.04 Å for Ag–Te (2.77 Å long) and +0.08 Å for In–Te (2.78 Å long).", "With a least direct gap of only 0.46 eV in r²SCAN+rVV10, the Raman strengths are rough, and in our test a gap of 1.2 eV gave ZnO the wrong strongest line. They grow fast as a gap narrows, so any error in the gap shows in them, and a laser of 2.33 eV that is near the real gap, or above it, gives other strengths, by resonance.", "The lowest frequency is too near zero to tell whether the crystal would distort, since for such a vibration a real one under 20 cm⁻¹ can't be told from an imaginary one.", "Polar modes are given at their transverse frequencies, with only the Raman area that is scattered within about 15 cm⁻¹ of those. Their longitudinal and oblique waves scatter at other frequencies, up to 211 cm⁻¹, and are left out of the lines, the total and the shares.", "A separate calculation of its harmonic spectrum, by frozen waves, found no imaginary mode at its own wavevectors."]}, "run_times": {"this_property": ["r²SCAN+rVV10 finite-difference Γ-point phonons with their ground state (8 atoms, 147 k-points): 90 s on 16 vCPUs (AMD EPYC).", "r²SCAN DFPT permittivity and Born charges with their ground state (8 atoms, 147 k-points, further k-points of its own for the field's response): 73 s on 16 vCPUs (AMD EPYC).", "r²SCAN DFPT Raman tensors and χ⁽²⁾ with their ground state (8 atoms, 4×4×4 k-mesh, 7×7×7 k-mesh for the density and further k-points of its own for the field's response): 18 min on 16 vCPUs (AMD EPYC).", "Together these used 5.5 vCPU-hours."]}}